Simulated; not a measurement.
{"formula": "YSc3Fe", "space_group": "Pm-3m", "property": "magnetic ground state among collinear orders", "method": {"name": "r²SCAN", "program": "dft", "known_error": "On metals of V to Ni other than oxides and halides in our tests, it told rightly whether a magnet has a net moment or is an antiferromagnet in 82 of 96, made strong magnets' net moments 14% too large on average, and gave moments to 13 of 22 that have no magnetic order. Its competing phases and elements may have used any of our builds. Put on one zero, their energies agreed within 0.13 meV per atom in nine of ten, but about one magnetic run in fifty ended in another state."}, "notes": ["The moments are spins alone, and a site's is that within a sphere whose radius is about 0.4 of its atom's shortest bond.", "The polarisation is averaged over about 0.1 eV.", "Moments that are too large can reverse the polarisation's sign, as they do in iron.", "r²SCAN puts the magnetic metals Cr, Fe and Co too low in energy beside many of their compounds, so one that has been made can seem unstable, most of all where that element is among its competing phases.", "In our tests r²SCAN made most magnetic metals' net moments too large, a few by over half. A weak moment can be several times too large, and even a large one may not be real."], "caution": "Some of these results are doubtful; see the notes after them.", "structure": {"cell": {"a": 4.942}, "sites": [["Y", "1a", 0, 0, 0], ["Sc", "3c", 0, 0.5, 0.5], ["Fe", "1b", 0.5, 0.5, 0.5]], "relaxed_in": "r²SCAN", "starting_structure": "a calculated one from the Alexandria database"}, "values": {"magnetic_order": "ferrimagnetic", "kind_of_order_is_decided_in_this_method": true, "net_moment_μB_per_formula_unit": 0.24, "magnetisation_T": 0.023, "site_moments_μB": {"Y": 0.12, "Sc": 0.14, "Fe": -1.0}, "spin_polarisation_at_fermi_level_percent": 6, "list_of_orders": [{"order": "parallel spins on Fe", "energy_meV_per_magnetic_atom": 0}, {"order": "spins opposed in 1/6 of the Fe–Fe pairs at 4.94 Å", "energy_meV_per_magnetic_atom": 14.4}, {"order": "spins opposed in 1/3 of the Fe–Fe pairs at 4.94 Å (0.8 μB on Fe)", "energy_meV_per_magnetic_atom": 19.0}, {"order": "spins opposed in 2/3 of the Fe–Fe pairs at 4.94 Å (0.6 μB on Fe)", "energy_meV_per_magnetic_atom": 23}]}, "ground_state": {"method": "r²SCAN", "program": "dft", "energy_above_hull_meV_per_atom": 168}, "notes_on_the_results": {"notes": ["By their coarse meshes of k-points, the list's energies can be several meV off.", "The sites' moments are largely cancelled by an opposed spin that is spread over the other atoms and between them.", "This is the lowest state found from ten collinear starts. The list's distances and energies, per Fe, are from rougher runs with fewer k-points, on the structure relaxed from parallel spins. With the two compared states relaxed and with the full k-points, the best other state of short period whose large spins aren't parallel (spins opposed in 1/3 of the pairs at 4.94 Å) lies 18.8 meV per Fe higher. An order that turns over less often, as with two layers up and two down, or unevenly, as with one spin in four, lies closer to parallel spins, at +14.6 meV per Fe with the full k-points, but isn't counted as the best other state. The list leaves out the state without moments, which lies at +24."]}}